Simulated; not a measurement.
{"formula": "C12H11N3O3", "space_group": "P-1", "property": "Bader charges", "method": {"name": "r²SCAN+rVV10, with Bader's analysis of the density", "program": "our DFT code", "known_error": "In our tests on over 100 crystals, our DFT code's and VASP's mean charges of an element differed by 0.01 e in the median, and by about 0.3 e at most, in perchlorates, where our DFT code's match a calculation with all the electrons."}, "notes": ["Sites are numbered by element in the order of the structure's list, and are given only where an element's atoms differ by 0.05 e or more.", "A Bader charge is not an oxidation state: in a salt it's usually smaller, and in an alloy it also counts how the atoms share the space.", "Our own script averages the atoms' charges, and gives any maximum of the density on a bond between two like atoms of a non-metal or metalloid to those atoms.", "The remaining notes are on the crystal's structure and ground state.", "In a crystal of molecules, the gap in r²SCAN+rVV10 was typically 35 to 45% narrower than by G₀W₀ in our tests."], "values": {"mean_charges_e": {"C": 0.41, "H": 0.12, "O": -1.19, "N": -0.89}, "charges_of_unlike_sites_e": {"C1": 0.41, "C2": -0.01, "C3": 0.55, "C4": 1.63, "C5": 0.11, "C6": -0.01, "C7": 0.0, "C8": 0.97, "C9": -0.02, "C10": 0.91, "C11": -0.04, "C12": 0.44, "H1": 0.1, "H2": 0.53, "H3": 0.1, "H4": 0.1, "H5": 0.07, "H6": 0.07, "H7": 0.05, "H8": 0.07, "H9": 0.11, "H10": 0.05, "H11": 0.05, "O1": -1.23, "O2": -1.15, "O3": -1.19, "N1": -0.63, "N2": -0.78, "N3": -1.27}, "mean_basin_volumes_Å3": {"C": 9.1, "H": 6.3, "O": 16.1, "N": 15.5}}, "structure": {"cell": {"a": 8.097, "b": 8.431, "c": 8.766, "alpha": 96.59, "beta": 96.66, "gamma": 108.92}, "sites": [["C", "2i", 0.0113, 0.0312, 0.2817], ["C", "2i", 0.0155, 0.1917, 0.9321], ["C", "2i", 0.055, 0.6747, 0.4297], ["C", "2i", 0.0698, 0.456, 0.6965], ["C", "2i", 0.0943, 0.1018, 0.8379], ["C", "2i", 0.1663, 0.8488, 0.0937], ["C", "2i", 0.1943, 0.0712, 0.3063], ["C", "2i", 0.2456, 0.6998, 0.4585], ["C", "2i", 0.27, 0.9796, 0.213], ["C", "2i", 0.2804, 0.1446, 0.8613], ["C", "2i", 0.3231, 0.591, 0.3646], ["C", "2i", 0.3604, 0.5728, 0.8304], ["H", "2i", 0.0968, 0.2929, 0.0247], ["H", "2i", 0.2073, 0.9057, 0.6487], ["H", "2i", 0.227, 0.7788, 0.0213], ["H", "2i", 0.2752, 0.1713, 0.3997], ["H", "2i", 0.2999, 0.6019, 0.2417], ["H", "2i", 0.2592, 0.4576, 0.3738], ["H", "2i", 0.3184, 0.5474, 0.9415], ["H", "2i", 0.3729, 0.7028, 0.8173], ["H", "2i", 0.4119, 0.0097, 0.2344], ["H", "2i", 0.4647, 0.6325, 0.4071], ["H", "2i", 0.4852, 0.5522, 0.8238], ["O", "2i", 0.0294, 0.5549, 0.784], ["O", "2i", 0.236, 0.4546, 0.7047], ["O", "2i", 0.3426, 0.8132, 0.5646], ["N", "2i", 0.02, 0.2367, 0.4863], ["N", "2i", 0.0727, 0.8828, 0.6276], ["N", "2i", 0.4325, 0.1783, 0.8787]], "relaxed_in": "r²SCAN+rVV10", "starting_structure": "a measured one from the Crystallography Open Database"}, "ground_state": {"method": "r²SCAN+rVV10", "program": "our DFT code", "energy_above_hull_meV_per_atom": 288, "magnetic_order": "none"}, "notes_on_the_results": {"notes": ["The remaining notes are on the crystal's structure and ground state.", "Its volume ends 9% smaller and its cell's c ends 6% shorter than in the measured structure from which it began. The calculation leaves out thermal and zero-point expansion."]}, "run_times": {"this_property": ["Our DFT code, r²SCAN+rVV10 single point with Bader charges (58 atoms, 80 k-points): 41 s on 16 vCPUs (Intel Xeon)."]}}